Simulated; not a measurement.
{"formula": "Sc6Fe2Rh", "space_group": "Immm", "property": "altermagnetism and spin splitting", "method": {"name": "r²SCAN", "program": "dft", "known_error": "Its classing of a given order agreed with a second analysis for all 137 antiferromagnets in our tests, so it is as sure as the calculated order and structure."}, "notes": ["The remaining notes are on the crystal's structure and ground state.", "r²SCAN puts the magnetic metals Cr, Fe and Co too low in energy beside many of their compounds, so one that has been made can seem unstable, most of all where that element is among its competing phases.", "r²SCAN can give a metal moments that are too large, or that the real one lacks, and can choose the wrong order."], "caution": "The crystal's structure or ground state is in some doubt; see the notes after the results.", "structure": {"cell": {"a": 8.694, "b": 8.73, "c": 9.222}, "sites": [["Sc", "8l", 0, 0.1767, 0.2061], ["Sc", "8m", 0.3237, 0, 0.2585], ["Sc", "8n", 0.3085, 0.2653, 0], ["Fe", "4e", 0.1333, 0, 0], ["Fe", "4g", 0, 0.3791, 0], ["Rh", "2b", 0, 0.5, 0.5], ["Rh", "2c", 0.5, 0.5, 0]], "relaxed_in": "r²SCAN", "starting_structure": "a calculated one from the Alexandria database"}, "values": {"is_altermagnet": false, "largest_spin_moment_within_a_sphere_μB": 2.27}, "ground_state": {"method": "r²SCAN", "program": "dft", "energy_above_hull_meV_per_atom": 85, "magnetic_order": "antiferromagnetic"}, "notes_on_the_results": {"notes": ["In the calculated order, spins are parallel out to 5.54 Å, and opposed in half of the Fe1–Fe2 pairs at 5.70 Å and in all of the Fe1–Fe1 pairs at 6.38 Å. An element's sites are numbered as they come in the structure. The real crystal's pattern can be another.", "It isn't an altermagnet, since a translation takes one spin's atoms to the other's, which makes the two spins' bands the same at every k-point. None of the orders that were searched is one.", "The remaining notes are on the crystal's structure and ground state.", "In its magnetic order, a distortion strains the crystal by up to 0.7% and shifts atoms by up to 0.03 Å, which is averaged out in the structure that is given."]}}